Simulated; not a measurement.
{"formula": "K2O", "space_group": "Fm-3m", "property": "relaxed structure and ground state", "method": {"name": "MS2", "program": "VASP 6.6.1", "in_general": "The crystal is relaxed with density functional theory in VASP, a plane-wave PAW code, using MS2, a meta-GGA functional, with spin. DFT starts from a learned potential's guess (PET-MAD or PET-OMat) where that lies near the starting structure, and from the starting structure too where the guess goes far. A few collinear magnetic orders are tried wherever a moment survives, and the relaxation keeps the starting symmetry unless such an order lowers it. All this is at 0 K, for perfectly ordered crystals, without zero-point energy, spin–orbit coupling, a Hubbard U or long-range dispersion forces. VASP gives the energies, forces and stresses, and our own optimiser moves the atoms and the cell, with the stress corrected for the finite cutoff. In our tests, runs on one structure settled in states up to 0.17 eV per atom apart, and volumes were up to 8% too small."}, "structure": {"cell": {"a": 6.378}, "sites": [["K", "8c", 0.25, 0.25, 0.25], ["O", "4a", 0, 0, 0]], "relaxed_in": "MS2", "starting_structure": "a measured one from the Crystallography Open Database", "before_relaxation": {"space_group": "Fm-3m", "cell": {"a": 6.436}, "sites": [["K", "8c", 0.25, 0.25, 0.25], ["O", "4a", 0, 0, 0]]}}, "values": {"volume_Å3_per_atom": 21.62, "density_g_per_cm3": 2.41, "formation_energy_eV_per_atom": -1.032, "band_gap_eV": 2.01, "least_direct_gap_eV": 2.49, "magnetic_order": "none"}, "measured": ["Measured at an unlisted temperature: a = 6.436 Å (Zintl et al., Zeitschrift für Elektrochemie und angewandte physikalische Chemie 40, 588, 1934; COD 1010878). Cells that old were often given in kX units, and so may be 0.2% too short. The relaxed volume is 2.7% smaller."], "notes_on_the_results": {"notes": ["Relaxed K₂O: space group Fm-3m, 3 atoms in the primitive cell, 21.62 Å³ per atom, 2.41 g/cm³", "Neighbours: K has 4 O at 2.76 Å [KO₄ tetrahedron]. O has 8 K at 2.76 Å [OK₈ cube]. The shortest K–K distance is 3.19 Å.", "Formation energy: −1.032 eV per atom, from bcc K (space group Im-3m) and O₂ molecules.", "Magnetism: no moments survive from a start with parallel spins.", "Band gap (MS2): 2.01 eV, indirect, from X to Γ. The least direct gap is 2.49 eV, at Γ."]}, "run_times": {"this_calculation": ["VASP, MS2 single point, 2 runs (3 atoms): 15 s (4×4×4 k-mesh, spin-polarised, light settings) and 18 s (7×7×7 k-mesh) on 4 vCPUs (Intel Xeon).", "The learned potential PET-OMat, finite-difference Hessian to precondition DFT's relaxation (3 atoms): 11 s on 4 vCPUs (Intel Xeon).", "VASP, MS2 relaxation (3 atoms, 4×4×4 k-mesh, 3 steps): 28 s on 4 vCPUs (Intel Xeon).", "VASP, MS2 single point with band energies (3 atoms, 5×5×5 k-mesh, bands at 75 k-points): 75 s on 4 vCPUs (AMD EPYC).", "Together these used 9.8 vCPU-minutes."]}}